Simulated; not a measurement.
{"formula": "Ag3(PO4)2", "space_group": "P1", "property": "band gap and magnetic moments under pressure", "method": {"name": "r²SCAN, from cells of slightly less and more volume with the shape and atoms relaxed, at 0 K", "program": "dft", "known_error": "In our tests of r²SCAN on nine mostly stiff crystals without moments, the gap's dE/d ln V was on average 1.0 eV from the measured one and its dE/dP 7 meV per GPa, though a soft crystal's error per GPa can be many times that, and those tests say nothing of a magnet's slopes."}, "notes": ["The remaining notes are on the crystal's structure and ground state.", "r²SCAN can choose the wrong magnetic order, or give one to a crystal that really has none."], "caution": "Some of these results are doubtful; see the notes after them.", "values": {"gap_slope_with_pressure_meV_per_GPa": 15.2, "gap_slope_with_log_volume_eV": -0.72, "least_direct_gap_slope_with_log_volume_eV": -0.69, "log_moment_slope_with_log_volume": -0.28, "hydrostatic_bulk_modulus_GPa": 47.6}, "structure": {"cell": {"a": 5.703, "b": 5.78, "c": 5.816, "alpha": 85.1, "beta": 83.94, "gamma": 84.74}, "sites": [["Ag", "1a", 0, 0, 0], ["Ag", "1a", 0.2454, 0.4762, 0.2244], ["Ag", "1a", 0.5534, 0.7105, 0.6893], ["P", "1a", 0.0397, 0.5059, 0.7184], ["P", "1a", 0.4972, 0.9719, 0.1852], ["O", "1a", 0.1399, 0.3511, 0.9226], ["O", "1a", 0.2566, 0.5985, 0.5587], ["O", "1a", 0.3047, 0.1059, 0.3354], ["O", "1a", 0.3547, 0.8181, 0.0328], ["O", "1a", 0.6415, 0.1354, 0.0147], ["O", "1a", 0.6655, 0.8057, 0.3203], ["O", "1a", 0.8876, 0.7202, 0.818], ["O", "1a", 0.8943, 0.3818, 0.5773]], "relaxed_in": "r²SCAN", "starting_structure": "a calculated one from the Materials Project"}, "ground_state": {"method": "r²SCAN", "program": "dft", "energy_above_hull_meV_per_atom": 92, "band_gap_eV": 0.17, "magnetic_order": "antiferromagnetic"}, "notes_on_the_results": {"notes": ["With 1% less and more volume (steps of 0.01 in ln V), and the shape and atoms relaxed, in the same magnetic order, the pressure changes by +0.49 and −0.46 GPa, which is a bulk modulus of 47.6 GPa. Each 1% of volume changes a by 0.21%, b by 0.43% and c by 0.33%, and the angles too.", "The r²SCAN gap changes by +7 meV when squeezed and by −7 meV when stretched, so dE/d ln V is −0.72 eV and dE/dP is 15.2 meV per GPa.", "The least direct gap changes by +7 meV when squeezed and by −7 meV when stretched, so its dE/d ln V is −0.69 eV and its dE/dP is 14.5 meV per GPa.", "The integral of the spin density's size, which is 0.14 μB per atom, changes by +0.30% when squeezed and by −0.25% when stretched, so d ln m/d ln V is −0.28.", "A slope of under 1 eV in the volume is within the method's error, so even its sign is unsure.", "The remaining notes are on the crystal's structure and ground state.", "The crystal's relaxation began in space group R3 with 13 atoms in the primitive cell, and didn't keep that symmetry.", "Another structure of this formula, one built by analogy with a form of Cr₃P₂O₈, in space group P2_1/c, lies 70 meV per atom below the crystal.", "Without a U, the gap in r²SCAN of a compound with moments on an open d shell can be several times too narrow."]}, "run_times": {"this_property": ["r²SCAN relaxation in a fixed cell, 11 runs (26 atoms, 128 k-points, spin-polarised): from 78 s (2 steps) to 6.4 min (7 steps) on 16 vCPUs, summing to 35 min.", "r²SCAN single point with band energies, 3 runs (26 atoms, 128 k-points, spin-polarised): from 2.8 min (bands at 193 k-points) to 3.5 min (bands at 191 k-points) on 16 vCPUs (Intel Xeon), summing to 9.3 min.", "Together these used 12 vCPU-hours."]}}